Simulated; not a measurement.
{"title": "H₂O breaking the Si–Si dimer bond of (*Si)₂(*SiH)Si(NH₂), on Si(100)-(2×1), with one H on each dimer atom", "sort": "cleavage of a dimer bond", "process": "chemical etching, by neutral molecules or atoms in a vacuum, with no ions, light or solvent", "equation": "(*Si)₂(*SiH)Si(NH₂) + H₂O(g) → (*Si)₂Si(NH₂)(OH) + *SiH₂", "notation": "A star marks an atom that is bound to the rest of the solid, a dot a dangling bond, and (g) one molecule or atom in the gas.", "surface": "Si(100)-(2×1), with one H on each dimer atom. On the reacting Si atom, NH₂ took the place of H.", "molecules": ["H₂O, water"], "series": [{"series": "A molecule breaks one of a surface atom's bonds (the proton's relay: none; the surface: Si(100)-(2×1), with one H on each dimer atom; the site: 1; the bond: to *SiH (a dimer bond); the atom's end groups: (NH₂); the atom's bonds to the solid: 3)", "what_changes": "the etchant", "here": "H₂O"}, {"series": "A molecule breaks one of a surface atom's bonds (the etchant: H₂O; the proton's relay: none; the surface: Si(100)-(2×1), with one H on each dimer atom; the site: 1; the bond: to *SiH (a dimer bond); the atom's bonds to the solid: 3)", "what_changes": "the atom's end groups", "here": "(NH₂)"}, {"series": "A molecule breaks one of a surface atom's bonds (the etchant: H₂O; the proton's relay: none; the atom's end groups: (NH₂); the atom's bonds to the solid: 3; the kind of bond: one to the solid)", "what_changes": "the surface and its site, and where an atom has unlike bonds the one that breaks", "here": "Si(100)-(2×1), with one H on each dimer atom; site 1; (*Si)₂(*SiH)Si(NH₂); bond to *SiH (a dimer bond)"}], "method": {"slab": "The slab was cut from the bulk crystal, with 7 atomic layers and an H-capped back. The lowest 2 layers and their H are held. For this record DFT relaxed all but the 32 held atoms of the slab's 82 (Si₅₆NH₂₅), in a periodic cell of 10.87 by 10.87 Å at 90° (1.18 nm²) that is 25 Å high. The cell's sides and the held atoms' places were set beforehand, with our DFT code, another plane-wave PAW code.", "dft": "Plane-wave PAW DFT in VASP 6.6.1, with a cutoff of 500 eV, a 2×2 mesh of k-points shifted from Γ by 0.5 and 0.5 of a step, Gaussian smearing of 0.01 eV and a dipole correction. Each gas is one molecule in a box, at the same cutoff. The PAW datasets are VASP's H_GW, N_GW_new, O_GW_new and Si, whose projectors are applied in real space on slabs. Structures were converged on r²SCAN+rVV10's own forces, to 0.03 eV/Å unless a doubt says otherwise, by our optimiser, in which a learned potential only chooses the next point. Each energy is then a single point from a fresh start, with its total moment held at a whole number. Where a closed shell on a slab had orbitals that polarise easily, or a narrow gap, a start with opposed moments was tried too, and a triplet if that won, if the gap was narrow or, in r²SCAN+rVV10, if one atom had filled and empty levels close together. A molecule with a small gap was tried at other total moments. Other methods began from r²SCAN+rVV10's moments, and on a slab kept an open shell's total. The lowest state is given, and that search can miss a lower one. The values in HSE06-D3(BJ), rev-vdW-DF2 and RPBE are such single points on r²SCAN+rVV10's structures, and not those methods' own minima or saddles. RPBE has no dispersion term, so can put a state that dispersion binds, as it does a large adsorbed molecule, far too high. Short launches in RPBE start each run, seed its spins, and print the charges of r²SCAN+rVV10's orbitals, which they then hold still. Their energies and forces, of which VASP can warn, aren't used. HSE06's exact exchange is on VASP's coarser grid (PRECFOCK = Fast), which by an estimate puts about 1% of such cases off by 0.02 to 0.05 eV, or over 10% of a small value.", "search": "Paths were searched with the potential PET-MAD (PET-MAD-S 1.6, learned from r²SCAN without spin), with D3(BJ) added. From 1 choice of reacting atoms it relaxed 102 poses with the bonds half made, tried to climb from 8 of them to saddles, and drove the bonds from 10 other starts, and found 15 paths, repeats included. 4 of the lowest paths were then tried in DFT. The record gives one that runs downhill from the gas if there is one, and otherwise the lowest, preferring those without side reactions. Each saddle has a negative curvature in DFT, and was followed down on both sides. A lower path, or another reaction altogether, may exist. Any barrier between the gas and the path's start wasn't searched for in DFT. Beside those counts, a second search from 24 new starts, with another learned potential, offered DFT two further paths. The path that is given came from it. The lowest product was also sought by a second search, from new starts.", "clusters": "A value “on a cluster” is the slab's in HSE06-D3(BJ), plus the named method's less HSE06-D3(BJ)'s on H17NOSi9, which is cut from each structure around the reacting atoms, with H on its 12 cut bonds. A gas is its own cluster. Those runs are PySCF's, all-electron and scalar-relativistic (X2C), with density fitting and no counterpoise correction. The functionals are in x2c-TZVPPall with added diffuse functions, and the VV10 and rVV10 terms are evaluated on densities that were converged without them. Whatever the cluster leaves out, such as most of a molecule's binding by dispersion, stays the hybrid's. As a test of the cut, the change from r²SCAN+rVV10 to HSE06-D3(BJ) in the barrier differs by 0.03 eV between cluster and slab, or 2% of that value. In six steps of deposition, ωB97M-V's values on a cluster lay a mean 0.07 eV (6%) from its values on the whole slab in our DFT code, mostly binding more, and 0.19 eV (25%) for one adsorption.", "zero_point_terms": "They are harmonic, from the vibrations of 13 atoms at and around the reacting bonds, with all the others held. DFT's are from central differences of 0.03 Å, which soften the turning of an X–H, so that a free H₂'s or HF's reads up to about 200i cm⁻¹. "}, "known_errors": ["Where 17 saddles from the same search were set against experiments, mostly for small molecules on silicon and metals, r²SCAN+rVV10's energy from the gas was off by 0.38 eV on average (70% of their mean size), and too low in 16. Against seven measured activation energies of eliminations from silanes, halodisilanes and germanes in the gas, r²SCAN+rVV10 with zero-point terms was off by 0.18 eV on average (8%), and missed our mark on the changes between like reactions (0.28 eV off, or about 100% of their mean size). On those molecules ωB97M-V (7%) and CCSD(T) (5%) met our marks. The highest step of one atom's removal didn't predict the measured activation energies of eight whole etches of Si and SiO₂, and missed our mark. Three of those, all by halogens or their atoms, had a stage for which no path to a stable product was found, and the other five were off by 0.8 eV on average (about 80%). These checks, and any counts of repeated searches, are from calculations in our DFT code, another code. The quickest 26 of 28 steps that were searched afresh in both codes had the same sort of outcome, though in one a search found only a part of the path. Their r²SCAN+rVV10 barriers and other energies differed by a mean 0.018 eV (under 2%), and by at most 0.05 eV but for two reaction energies (0.13 and 0.28 eV), whose searches probably found different products. The other 2 weren't compared.", "In a random 44 steps with a whole barrier, a harder search from another seed moved that by a mean 0.04 eV (3%), and lowered no highest saddle by over 0.05 eV, but in two it found only a barrier 0.3 or 0.5 eV (5 or 48%) higher. Of eight with a partial or stray path, it lowered one by 1.05 eV (75% of those barriers' mean). Of 11 with no barrier, it gave a saddle in one. ", "Energies are electronic ones, extrapolated to no smearing, with no zero-point, thermal or entropy terms and no spin–orbit coupling. They hold for this slab and coverage, and the slab's size wasn't varied for this case."], "doubts": ["This is the flat monohydride, whereas a wafer that was last cleaned in HF is rougher and richer in H."], "reacting_bonds": {"mechanism_searched": "The reacting Si atom gains OH, and the Si atom from which it parts gains H.", "site_and_mechanism": "directly", "bonds_to_form": ["Si49–O83", "Si52–H84"], "bonds_to_break": ["O83–H84", "Si49–Si52"]}, "outcome": "One saddle was found on the path.", "values": [{"quantity": "barrier"}, {"quantity": "saddle's energy from the gas"}, {"quantity": "reverse barrier"}, {"quantity": "adsorption energy", "definition": "The energy of the path's start less that of the reactants apart. It's negative where the gas binds, before it reacts. Only places near the reacting sites were searched.", "eV": {"r²SCAN+rVV10": -0.36, "HSE06-D3(BJ)": -0.32, "rev-vdW-DF2": -0.33, "RPBE": -0.02, "ωB97M-V on a cluster": -0.3}, "agreement": "The slab's 3 methods with dispersion agree on the sign, and span 0.04 eV, or 11% of r²SCAN+rVV10's value.", "zero_point_term_to_add_eV": {"r²SCAN+rVV10": 0.1}}, {"quantity": "reaction energy", "definition": "The energy of the path's end less that of the reactants apart. It's negative where the step releases energy. The product is the minimum in which this path ends, and may not be the lowest.", "eV": {"r²SCAN+rVV10": -1.04, "HSE06-D3(BJ)": -0.9, "rev-vdW-DF2": -0.9, "RPBE": -0.29, "ωB97M-V on a cluster": -1.12}, "agreement": "The slab's 3 methods with dispersion agree on the sign, and span 0.14 eV, or 13% of r²SCAN+rVV10's value. RPBE, without dispersion, has the same sign as r²SCAN+rVV10.", "zero_point_term_to_add_eV": {"r²SCAN+rVV10": 0.02}}], "notes": ["A separate search over sites and conformers found no product of this equation alone that lies more than 0.05 eV below this path's."], "states": {"about": "All of these are r²SCAN+rVV10's, unless a key names another method. An atom's number is its place in the cell, and a bonded neighbour is any atom within about 1.3 times the sum of the covalent radii, which at a saddle can be a mere contact. Energies count from the surface before the step, with any arriving gas far away. An imaginary wavenumber is from DFT's curvature along a direction that the optimiser's model gave, so its size is roughly a lower limit. Stiff vibrations are the harmonic ones above 1300 cm⁻¹, of the atoms around the reacting bonds alone. A slab's gap and edges are those of the whole thin slab at its k-points, surface states and underside included, so they aren't the material's own. Those points omit Γ, so they can overstate even the slab's gap, and serve only to compare states. Where a molecule has no bound empty level, its LUMO is a state of its box. The dipole is the whole cell's, and is positive where its positive end is on top. Bader's charges are left out where their basins were doubtful, and on a slab with covalent bonds between like atoms, where their signs can mislead. Hirshfeld's are on another scale, and are usually several times smaller. ", "in_order": [{"state": "the surface before the step", "is": "a minimum", "lengths_Å": {"Si49–Si52": 2.43}, "stiff_vibrations_per_cm": [1560, 2141, 3516, 3604], "bonded_neighbours_Å": {"Si49": "N80 1.73, Si41 2.35, Si48 2.35, Si52 2.43", "Si52": "H75 1.50, Si44 2.35, Si43 2.35, Si49 2.43"}, "hirshfeld_charges_e": {"Si49": 0.15, "Si52": 0.05}, "gap_eV": {"r²SCAN+rVV10": 1.67, "HSE06-D3(BJ)": 2.1}, "band_edges_from_the_vacuum_eV": {"r²SCAN+rVV10": {"highest_filled": -4.96, "lowest_empty": -3.28}, "HSE06-D3(BJ)": {"highest_filled": -5.23, "lowest_empty": -3.12}}, "dipole_e_Å": 0.23}, {"state": "the arriving gas", "is": "a molecule of H₂O", "lengths_Å": {"O83–H84": 0.96}, "stiff_vibrations_per_cm": [1629, 3778, 3882], "bonded_neighbours_Å": {"O83": "H84 0.96, H85 0.96", "H84": "O83 0.96"}, "hirshfeld_charges_e": {"O83": -0.31, "H84": 0.15}, "homo_lumo_gap_eV": {"r²SCAN+rVV10": 7.19, "HSE06-D3(BJ)": 7.95}}, {"state": "the path's start", "is": "a minimum", "energy_eV": -0.36, "lengths_Å": {"Si49–O83": 3.5, "Si52–H84": 3.32, "O83–H84": 0.96, "Si49–Si52": 2.42}, "stiff_vibrations_per_cm": [1565, 1651, 2139, 3416, 3476, 3557, 3825], "bonded_neighbours_Å": {"Si49": "N80 1.76, Si48 2.36, Si41 2.36, Si52 2.42", "Si52": "H75 1.50, Si44 2.35, Si43 2.36, Si49 2.42", "O83": "H84 0.96, H85 0.98", "H84": "O83 0.96"}, "hirshfeld_charges_e": {"Si49": 0.15, "Si52": 0.07, "O83": -0.29, "H84": 0.14}, "gap_eV": {"r²SCAN+rVV10": 1.67, "HSE06-D3(BJ)": 2.1}, "dipole_e_Å": 0.16}, {"state": "the saddle", "is": "a saddle", "energy_eV": 0.97, "lengths_Å": {"Si49–O83": 1.95, "Si52–H84": 2.22, "O83–H84": 1.0, "Si49–Si52": 3.12}, "angles_deg": {"H84–O83–Si49": 99, "Si52–Si49–O83": 70, "O83–H84–Si52": 142, "Si49–Si52–H84": 48}, "imaginary_wavenumber_per_cm": 233, "stiff_vibrations_per_cm": [1477, 1564, 2047, 2964, 3499, 3589, 3648], "bonded_neighbours_Å": {"Si49": "N80 1.74, O83 1.95, Si48 2.34, Si41 2.36", "Si52": "H75 1.51, Si44 2.33, Si43 2.34", "O83": "H85 0.97, H84 1.00, Si49 1.95", "H84": "O83 1.00"}, "hirshfeld_charges_e": {"Si49": 0.23, "Si52": -0.03, "O83": -0.15, "H84": 0.12}, "gap_eV": {"r²SCAN+rVV10": 1.7, "HSE06-D3(BJ)": 2.12}, "dipole_e_Å": 0.44}, {"state": "the path's end", "is": "a minimum", "energy_eV": -1.04, "lengths_Å": {"Si49–O83": 1.66, "Si52–H84": 1.48, "O83–H84": 2.49, "Si49–Si52": 4.2}, "stiff_vibrations_per_cm": [1558, 2140, 2213, 3536, 3629, 3780], "bonded_neighbours_Å": {"Si49": "O83 1.66, N80 1.71, Si48 2.35, Si41 2.35", "Si52": "H84 1.48, H75 1.50, Si43 2.35, Si44 2.35", "O83": "H85 0.96, Si49 1.66", "H84": "Si52 1.48"}, "hirshfeld_charges_e": {"Si49": 0.27, "Si52": 0.13, "O83": -0.28, "H84": -0.07}, "gap_eV": {"r²SCAN+rVV10": 1.71, "HSE06-D3(BJ)": 2.15}, "dipole_e_Å": 0.22}]}, "structures": {"about": "Positions in Å of the reacting groups and the atoms that hold them, with the vacuum along +z. The minima and saddles are r²SCAN+rVV10's. The slab is periodic in its plane, so two bonded atoms may be printed a cell apart.", "the path's start": "Si41 4.15 6.72 13.70; Si43 4.00 1.43 13.75; Si44 6.72 4.15 13.71; Si48 1.43 3.99 13.74; Si49 3.22 4.94 14.94; Si52 4.93 3.24 14.94; H75 5.35 2.90 16.33; N80 2.74 5.32 16.60; O83 2.61 2.58 17.45; H84 3.48 2.33 17.78; H85 2.66 3.55 17.31", "the saddle": "Si41 4.17 6.70 13.73; Si43 4.04 1.45 13.74; Si44 6.74 4.13 13.72; Si48 1.41 4.00 13.73; Si49 2.80 5.32 15.07; Si52 5.05 3.15 14.99; H75 5.71 2.48 16.17; N80 1.98 6.57 15.98; O83 2.88 4.39 16.78; H84 3.70 3.83 16.61; H85 3.07 5.05 17.47", "the path's end": "Si41 4.12 6.76 13.73; Si43 4.03 1.40 13.75; Si44 6.76 4.12 13.74; Si48 1.38 4.04 13.71; Si49 2.72 5.41 15.06; Si52 5.70 2.46 15.03; H75 6.77 1.41 15.06; N80 1.90 6.48 16.11; O83 3.54 4.28 15.95; H84 5.44 2.75 16.45; H85 4.01 4.61 16.72"}, "run_times": ["relaxations with the learned potential PET-MAD and D3(BJ) (82 atoms): 76 s on 8 vCPUs (AMD EPYC).", "search for the step's paths with the learned potential PET-MAD and D3(BJ) (85 atoms): 1,129 s on 16 vCPUs (Intel Xeon).", "starts for a second search with the learned potential PET-MAD and D3(BJ) (85 atoms): 230 s on 8 vCPUs (AMD EPYC).", "searches for saddles and their ends with a learned potential, and not DFT (85 atoms): 50 s on one shared H100.", "single points on a second search's paths with the learned potential PET-MAD and D3(BJ) (85 atoms): 55 s on 4 vCPUs (AMD EPYC).", "search for the lowest product with the learned potential PET-MAD and D3(BJ) (85 atoms): 418 s on 16 vCPUs (AMD EPYC).", "first guesses at the step's saddles with the learned potential PET-MAD and D3(BJ) (85 atoms): 302 s on 16 vCPUs (AMD EPYC).", "relaxations with a learned potential, and not DFT (85 atoms): 25 s on one shared H100.", "checks of the proposed structures with the learned potential PET-MAD and D3(BJ) (85 atoms): 18 s on 8 vCPUs (Intel Xeon).", "single points of a molecule or a capped cluster in HSE06-D3(BJ), ωB97M-V, r²SCAN+rVV10, in a triple-zeta basis, in PySCF, 4 runs (25 to 28 atoms): 155 to 301 s each on 16 vCPUs (AMD EPYC).", "single points of a molecule or a capped cluster in HSE06-D3(BJ), ωB97M-V, r²SCAN+rVV10, in a triple-zeta basis, in PySCF (3 atoms): 12 s on 8 vCPUs (AMD EPYC)."]}